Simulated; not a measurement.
{"formula": "BaAg2BiSb", "space_group": "P4/nmm", "property": "plasma frequency and Fermi velocity", "method": {"name": "r²SCAN+rVV10", "program": "The DFT code and BoltzTraP2 26.3.1", "known_error": "In our tests on 28 metals, its plasma frequencies missed the measured ones by 13% in the median and were mostly too high, most of all in the magnets Fe and FeSn, at 1.7 and 2.6 times the measured."}, "notes": ["BoltzTraP2 interpolated the bands from 1530 irreducible k-points. The sums over the Fermi surface are at 300 K, without spin–orbit coupling. The plasma frequency is Drude's, unscreened. All electrons are taken to have one mean free path λ, which isn't calculated. Correlations that make electrons heavier are left out."], "structure": {"origin_choice": 2, "cell": {"a": 4.828, "c": 11.909}, "sites": [["Ba", "2c", 0.25, 0.25, 0.233], ["Ag", "2a", 0.75, 0.25, 0], ["Ag", "2c", 0.25, 0.25, 0.6449], ["Bi", "2b", 0.75, 0.25, 0.5], ["Sb", "2c", 0.25, 0.25, 0.8715]], "relaxed_in": "r²SCAN+rVV10", "starting_structure": "a calculated one from the Open Quantum Materials Database"}, "values": {"plasma_frequency_eV": 4.18, "rms_fermi_velocity_1e5_m_per_s": 8.39, "resistivity_times_mean_free_path_1e-16_ohm_m2": 25.2, "lowest_plasma_frequency_eV": 1.38, "highest_plasma_frequency_eV": 5.03, "resistivity_times_mean_free_path_along_best_axis_1e-16_ohm_m2": 17.7, "resistivity_times_mean_free_path_along_worst_axis_1e-16_ohm_m2": 163}, "ground_state": {"method": "r²SCAN+rVV10", "program": "dft", "energy_above_hull_meV_per_atom": 0, "magnetic_order": "none"}, "notes_on_the_results": {"notes": ["The plasma frequency is 5.03 eV in the ab plane and 1.38 along c, with a root mean square of 4.18. On their own k-mesh, these sums have 0.26 states per eV and atom at the Fermi level.", "The resistivity times λ is 17.7 × 10⁻¹⁶ Ω m² in the ab plane and 163 along c, with a harmonic mean of 25.2.", "The remaining notes are on the crystal's structure and ground state.", "The crystal's relaxation began in space group P2_1/m with 10 atoms in the primitive cell, and ended within 0.03 Å of the higher symmetry of space group P4/nmm."]}, "run_times": {"this_property": ["r²SCAN+rVV10 single point with band energies, 8 runs (10 atoms, 168 k-points): from 12 s (bands at 82 k-points) to 37 s (bands at 765 k-points) on 16 vCPUs (AMD EPYC), summing to 3.7 min.", "BoltzTraP2, band interpolation and Boltzmann transport, 4 runs (10 atoms, 6 bands): from 4 s (82 irreducible k-points) to 15 s (1,530 irreducible k-points) on 4 vCPUs (AMD EPYC), summing to 31 s.", "Together these used 61 vCPU-minutes."]}}